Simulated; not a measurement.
{"formula": "Rb3U2NpTe6", "space_group": "C2/m", "property": "band gap", "method": {"name": "HSE06, without phonons or spin–orbit coupling", "program": "dft", "known_error": "We have no test on such magnets, and in our tests on four magnetic dioxides of actinides HSE06 missed the measured gap by 0.3 eV on average."}, "notes": ["Whether the gap is direct is judged in the zone of the magnetic cell, which is twice as large as the crystal's primitive cell and folds its bands.", "HSE06 with spin–orbit coupling isn't set up here for magnets.", "The remaining notes are on the crystal's structure and ground state.", "A partly filled 5f shell has several states in r²SCAN, and a calculation can end in one that is up to 0.1 eV per atom above the lowest, with another gap and another ranking of the magnetic orders.", "The ground state's moments on uranium and neptunium are the spins alone, without the orbital moments that spin–orbit coupling brings. The real moments on uranium and neptunium, and their order, may be quite different, or they may vanish.", "The ground state's band edges weren't searched for again with spin–orbit coupling, so its gap with that may be too wide. The ground state's two gaps alone don't show whether spin–orbit coupling has inverted the bands.", "r²SCAN+rVV10 can choose the wrong magnetic order, or give one to a crystal that really has none."], "structure": {"cell": {"a": 8.009, "b": 13.866, "c": 8.834, "beta": 107.56}, "sites": [["Rb", "2a", 0, 0, 0], ["Rb", "4g", 0, 0.3331, 0], ["U", "4h", 0, 0.1666, 0.5], ["Np", "2d", 0, 0.5, 0.5], ["Te", "4i", 0.2364, 0, 0.7071], ["Te", "8j", 0.2352, 0.3338, 0.707]], "relaxed_in": "r²SCAN+rVV10", "starting_structure": "a calculated one from the Alexandria database"}, "values": {"band_gap_eV": 1.3, "gap_type": "direct", "least_direct_gap_eV": 1.3, "band_gap_with_spin_orbit_eV": null}, "ground_state": {"method": "r²SCAN+rVV10", "program": "dft", "energy_above_hull_meV_per_atom": 0, "band_gap_eV": 0.42, "band_gap_with_spin_orbit_eV": 0.2, "magnetic_order": "antiferromagnetic"}, "notes_on_the_results": {"notes": ["Spin–orbit coupling, which is left out, splits the 5f bands of uranium and neptunium, and may change this gap markedly."]}, "run_times": {"this_property": ["HSE06 single point with band energies, with its SCF unconverged, 2 runs (24 atoms, 9 k-points, bands at 8 k-points, spin-polarised): 3.4 to 5.9 min each on 32 vCPUs (Intel Xeon).", "PBEsol+U single point, with its SCF unconverged (24 atoms, 4 k-points, spin-polarised): 70 s on 16 vCPUs (Intel Xeon).", "PBEsol+U single point (24 atoms, 4 k-points, spin-polarised): 9.8 min on 16 vCPUs (Intel Xeon).", "PBEsol+U single point (24 atoms, 4 k-points, spin-polarised): 1.7 min on 4 vCPUs (Intel Xeon).", "PBEsol+U search for the lowest filling of the orbitals (24 atoms, 4 k-points, spin-polarised, light settings): 14 min on 4 vCPUs (Intel Xeon).", "HSE06 single point with band energies (24 atoms, 9 k-points, bands at 8 k-points, spin-polarised): 27 min on 32 vCPUs (Intel Xeon).", "Together these used 23 vCPU-hours."]}}